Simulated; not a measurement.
{"formula": "FrCu(SO4)2", "space_group": "P-1", "property": "electric field gradients and quadrupole couplings", "method": {"name": "r²SCAN", "program": "dft", "known_error": "In our tests on 74 crystals, 83 quadrupole couplings of various elements lay typically 10% from the measured ones, and within 25% four times in five, though small ones can be far off."}, "notes": ["The gradients are for atoms at rest. Vzz is the tensor's principal value of largest size. A coupling is the size of eQVzz/h, for the isotope's tabulated quadrupole moment Q (Stone, IAEA, INDC(NDS)-0833, 2021). A site's number counts its element's sites in the structure's order.", "We haven't compared a gradient at Fr with measurement, so the known error doesn't cover it.", "The values leave out spin–orbit coupling.", "The remaining notes are on the crystal's structure and ground state.", "Nearly all the compounds of Fr from which the hull is built are copies of like elements' compounds, so a missing competing phase is likelier than usual.", "r²SCAN binds monovalent Cu in oxides too weakly against divalent Cu and the metal, by about 0.1 eV for each Cu atom in our test against measurement. So it makes Cu₂O unstable against CuO and Cu, though the real one is stable.", "In our tests on oxides and fluorides of Cu or Ag that is beyond divalent, the gap in r²SCAN was typically 45 to 65% narrower than HSE06's, which may itself be too wide."], "caution": "Some of these results are doubtful; see the notes after them.", "values": {"sites": {"Fr": {"Vzz_1e21_V_per_m2": 23.1, "asymmetry": 0.7}, "Cu": {"Vzz_1e21_V_per_m2": -15.7, "asymmetry": 0.01, "Vzz_axis": "at 78° to its shortest bond (to O)", "isotope": "63Cu", "quadrupole_coupling_size_MHz": 83.3, "highest_NQR_line_MHz": 41.7}, "S": {"Vzz_1e21_V_per_m2": -3.89, "asymmetry": 0.83, "isotope": "33S", "quadrupole_coupling_size_MHz": 6.53, "highest_NQR_line_MHz": 3.63}, "O1": {"Vzz_1e21_V_per_m2": 14.7, "asymmetry": 0.69, "isotope": "17O", "quadrupole_coupling_size_MHz": 9.12, "highest_NQR_line_MHz": 2.54}, "O2": {"Vzz_1e21_V_per_m2": 14.3, "asymmetry": 0.92, "isotope": "17O", "quadrupole_coupling_size_MHz": 8.83, "highest_NQR_line_MHz": 2.37}, "O3": {"Vzz_1e21_V_per_m2": 12.1, "asymmetry": 0.18, "isotope": "17O", "quadrupole_coupling_size_MHz": 7.48, "highest_NQR_line_MHz": 2.23}, "O4": {"Vzz_1e21_V_per_m2": 12.0, "asymmetry": 0.29, "isotope": "17O", "quadrupole_coupling_size_MHz": 7.42, "highest_NQR_line_MHz": 2.19}}}, "structure": {"cell": {"a": 4.334, "b": 5.189, "c": 9.344, "alpha": 71.11, "beta": 85.46, "gamma": 69.74}, "sites": [["Fr", "1a", 0, 0, 0], ["Cu", "1g", 0, 0.5, 0.5], ["S", "2i", 0.409, 0.6661, 0.6889], ["O", "2i", 0.1976, 0.7176, 0.5548], ["O", "2i", 0.2458, 0.5334, 0.3277], ["O", "2i", 0.3062, 0.5069, 0.8317], ["O", "2i", 0.5927, 0.0501, 0.3192]], "relaxed_in": "r²SCAN", "starting_structure": "a guess, made by putting other elements into another crystal's structure, with its cell estimated from like compounds, by learned potentials and a fit to DFT's volumes"}, "ground_state": {"method": "r²SCAN", "program": "dft", "energy_above_hull_meV_per_atom": 31, "magnetic_order": "none"}, "notes_on_the_results": {"notes": ["By Löwdin's projections, Cu's d orbitals hold 9.15 electrons, and dxy + dx²−y² − (dxz + dyz)/2 − dz² is −0.71, with z along the axis of Vzz. These counts move charge from anions to cations, so they compare only between sites with like neighbours, and to about 0.03 electron. A positive imbalance makes Vzz more positive, but uneven p orbitals, which aren't counted, often outweigh it.", "Where the asymmetry is near 1, Vzz's sign and axis say little.", "The remaining notes are on the crystal's structure and ground state.", "The crystal's relaxation moved far from the starting structure."]}, "run_times": {"this_property": ["r²SCAN single point with electric field gradients (12 atoms, 224 k-points): 17 s on 16 vCPUs (Intel Xeon).", "r²SCAN single point (12 atoms, 224 k-points): 24 s on 16 vCPUs (Intel Xeon).", "Together these used 11 vCPU-minutes."]}}